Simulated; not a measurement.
{"formula": "Lu2Ti2O7", "space_group": "Fd-3m", "property": "thermal expansion", "method": {"name": "harmonic phonons by finite displacements in r²SCAN", "program": "Our DFT code for the forces and phonopy 4.13 for the interpolation, with our own scripts for the force constants and sums", "known_error": "In our tests of r²SCAN, 11 of 136 crystals with a measured structure had an imaginary mode, and in 7 crystals whose lowest mode was at 20i to 73i cm⁻¹, VASP's lay within 9 cm⁻¹ of it."}, "notes": ["The remaining notes are on the crystal's structure and ground state.", "A real form can lie above another if it is made at high pressure or temperature. DFT can also misrank two forms, as r²SCAN puts rutile above anatase, and hcp Co above bcc.", "In a wide-gap oxide of Ti, V, Nb, Ta, Mo or W, the gap in r²SCAN is typically 0 to 15% below the measured edge of absorption, by our tests."], "caution": "Some of these results are doubtful; see the notes after them.", "values": {"mean_linear_expansion_at_300_K_1e-6_per_K": null}, "structure": {"origin_choice": 2, "cell": {"a": 9.999}, "sites": [["Lu", "16c", 0, 0, 0], ["Ti", "16d", 0.5, 0.5, 0.5], ["O", "8a", 0.125, 0.125, 0.125], ["O", "48f", 0.4179, 0.125, 0.125]], "relaxed_in": "r²SCAN", "starting_structure": "a calculated one from the Materials Project"}, "ground_state": {"method": "r²SCAN", "program": "our DFT code", "energy_above_hull_meV_per_atom": 19, "magnetic_order": "none"}, "notes_on_the_results": {"notes": ["No expansion was calculated, since the quasi-harmonic approximation needs every phonon to be real.", "There are imaginary modes at 2 of the 3 wavevectors that were calculated. The lowest calculated mode is 18i cm⁻¹ at Γ. It has 94% of its kinetic energy on Lu. Lu moves furthest. So the crystal would probably distort at 0 K, unless zero-point motion prevents it. Heat can make such a structure stable, which harmonic phonons can't show.", "The remaining notes are on the crystal's structure and ground state.", "The crystal lies 19 meV per atom above another structure of this formula, one built by analogy with a form of Tb₂Ti₂O₇, in space group P2_1."]}, "run_times": {"this_property": ["Our DFT code, r²SCAN single point (22 atoms, 4×4×4 k-mesh): 9 s on 4 vCPUs (AMD EPYC).", "Our DFT code, r²SCAN single point, 19 runs: from 16 s (22 atoms, 4×4×4 k-mesh) to 36 s (44 atoms, 32 k-points) on 16 vCPUs (AMD EPYC), summing to 8.4 min.", "Our DFT code, r²SCAN DFPT permittivity and Born charges with their ground state (22 atoms, 4×4×4 k-mesh, further k-points of its own for the field's response): 14 s on 16 vCPUs (AMD EPYC).", "phonopy, phonon spectrum and thermal properties from given force constants (22 atoms): 6 s on 4 vCPUs (Intel Xeon).", "phonopy, phonon density of states from given force constants (22 atoms): 2 s on 4 vCPUs (AMD EPYC).", "Together these used 2.3 vCPU-hours."]}}